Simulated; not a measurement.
{"formula": "TiS3", "space_group": "P2_1/m", "property": "the optical frequencies, with the atoms that move in each", "method": {"name": "lattice dynamics at Γ, starting from the crystal as relaxed in vdW-DF3-opt2", "program": "VASP 6.6.1", "run_in": "vdW-DF3-opt2", "as_run": ["VASP calculated the vibrations at Γ from displacements in vdW-DF3-opt2, for the relaxed crystal."], "in_general": "The harmonic frequencies at the zone centre of the primitive cell are calculated in the ground state's own method and magnetic order, for a metal or an insulator. They leave out the longitudinal shift, anharmonicity and the rest of the zone, so they can't show that a crystal is stable. Against 15 or more crystals' measurements, r²SCAN's and HSE06's highest frequency was typically 2 or 3% off, more if soft. Our DFT code gives the force constants, or VASP the forces on displaced atoms, from which our own scripts take them. The scripts impose the crystal's symmetry and the acoustic sum rule, and find the modes."}, "notes": ["VASP calculated the vibrations at Γ from displacements in vdW-DF3-opt2, for the relaxed crystal."], "structure": {"cell": {"a": 4.958, "b": 3.388, "c": 8.747, "beta": 97.25}, "sites": [["Ti", "2e", 0.216, 0.25, 0.3458], ["S", "2e", 0.0326, 0.25, 0.824], ["S", "2e", 0.6185, 0.25, 0.8287], ["S", "2e", 0.7381, 0.25, 0.4488]], "relaxed_in": "vdW-DF3-opt2", "starting_structure": "a measured one from the Crystallography Open Database"}, "values": {"lowest_optical_vibration_at_Γ_in_cm⁻¹": 81, "highest_vibration_at_Γ_without_the_longitudinal_shift_in_cm⁻¹": 531}, "notes_on_the_results": {"notes": ["Optical vibrations at Γ in cm⁻¹, each with the element that has the largest share of its kinetic energy: 81 (94% S), 85 (100% S), 93 (100% S), 95 (92% S), 118 (71% S), 129 (62% S), 176 (71% S), 196 (94% S), 209 (100% S), 213 (100% S), 268 (65% Ti), 268 (67% Ti), 288 (91% S), 290 (85% S), 296 (78% S), 310 (54% S), 333 (59% Ti), 361 (55% S), 391 (51% S), 526 (97% S), 531 (96% S). In a polar crystal these are the transverse frequencies.", "Each element's frequency in cm⁻¹, if one of its atoms moved in every primitive cell, all in step, with the other atoms held, as a root mean square over sites and directions: Ti 264 and S 263. That leaves out the forces between an atom and its own copies, the nearest 3.4 Å away, so an atom that moved alone could be far faster. The root mean square of all the frequencies at Γ, with the three acoustic ones as zero, is 264 cm⁻¹."]}, "run_times": {"this_calculation": ["VASP, vdW-DF3-opt2 forces in one displaced cell for Γ phonons, 16 runs (8 atoms, 288 k-points): 2.2 to 4.5 min each on 16 vCPUs, summing to 54 min."]}}